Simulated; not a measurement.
{"formula": "BaSrS2", "space_group": "R-3m", "property": "refractive index and optical absorption", "method": {"name": "r²SCAN+rVV10 by independent particles, moved to HSE06's gap, without excitons, local fields, phonons or spin–orbit coupling", "program": "dft", "known_error": "In our tests on 54 crystals with direct gaps over 1.2 eV, it missed the refractive index measured below the gap by 3% on average, while Abbe numbers were about a quarter too high, and absorption near the edge was often only half the measured."}, "notes": ["The onsets share the error of HSE06's gap. In our tests on 150 semiconductors to which it gave 1 to 4 eV, HSE06 missed the measured gap by 0.3 eV on average, and was up to about 1 eV too narrow in ionic ones.", "Coordinates of k are in the reciprocal axes of the conventional cell.", "The remaining notes are on the crystal's structure and ground state.", "The gap in r²SCAN+rVV10 is typically 20 to 30% too narrow, by our tests."], "structure": {"cell": {"a": 4.382, "c": 21.543}, "sites": [["Ba", "3a", 0, 0, 0], ["Sr", "3b", 0, 0, 0.5], ["S", "6c", 0, 0, 0.2453]], "relaxed_in": "r²SCAN+rVV10", "starting_structure": "a calculated one from the Alexandria database"}, "values": {"refractive_index_at_long_wavelengths": 2.09, "electronic_permittivity": 4.38, "refractive_index_at_589_nm": 2.18, "birefringence_at_long_wavelengths": 0.004, "birefringence_at_589_nm": 0.006, "abbe_number": 16, "onset_of_direct_absorption_at_1_per_μm_eV": 3.52, "onset_above_band_gap_eV": 0.32, "onset_of_direct_absorption_at_10_per_μm_eV": 3.72, "direct_absorption_at_589_nm_per_μm": 0, "efficiency_of_an_ideal_solar_cell_0.5_μm_thick_by_direct_absorption_percent": 1.1}, "ground_state": {"method": "r²SCAN+rVV10", "program": "dft", "energy_above_hull_meV_per_atom": 13, "magnetic_order": "none"}, "notes_on_the_results": {"notes": ["Every transition is moved up by 0.64 eV, which makes the least direct gap 3.52 eV, as in HSE06. The band gap in HSE06 is 3.20 eV, and without phonons nothing is absorbed between the two.", "The transition across r²SCAN+rVV10's least direct gap, at the zone-boundary point k = (0, 0.5, 1), is allowed: its Kane energy 2|p|²/m is 1.46 eV, as a mean over polarisations (0.71 across c and 2.9 along c). Another strong transition lies only 0.03 eV higher, and isn't counted.", "The polarisations' onsets lie close together: their spread, from where one reaches 1 per μm to where all do, is 0.01 eV.", "Up to 11 eV, the mean ε₂, smoothed, has peaks of 7.0 at 7.4 eV and 7.0 at 8.2 eV.", "Sunlight (AM1.5G) offers 1.1 mA/cm² above the band gap of 3.20 eV, of which a film 500 nm thick on a mirror, with no reflection at its front, absorbs 0.4 by direct transitions. With only the radiative loss of a perfect absorber with that gap, a film's efficiency would be 1.1%. With so indirect a gap a real film also absorbs with a phonon's help, as silicon does, and could be far more efficient."]}, "run_times": {"this_property": ["HSE06 single point (4 atoms, 108 k-points): 8 s on 16 vCPUs (AMD EPYC).", "r²SCAN+rVV10 single point with independent-particle optics, 2 runs (4 atoms, 196 k-points): 9 s (1 k-point for the optics, 20 empty bands) and 2.0 min (32 empty bands) on 4 vCPUs (AMD EPYC).", "Together these used 11 vCPU-minutes."]}}